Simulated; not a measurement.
{"fragment": "CH3CHCH2N(CH3)CH3", "formula": "C5H12N", "face": "NiSi(010)", "about": "Part of a network of reactions for the thermal atomic layer deposition of NiSi on itself. The slab was cut from the crystal at rev-vdW-DF2's lattice (a = 5.156, b = 3.364, c = 5.600 Å), and is 6.7 Å thick, with its lowest 40% of atoms held and Ni and Si outermost. In rev-vdW-DF2 its surface energy is 16% above that of the lowest face that was tried, (111), at chemical potentials midway between those of the film's equilibria with its two neighbouring solids. In rev-vdW-DF2's tests of this slab with Cl, CO and an adatom, a finer k-mesh than the energies' moved an energy of adsorption by up to 0.01 eV (0.9%), a wider cell (where the site was the same) by 0.05 eV (3.9%), and more held layers by 0.03 eV (2.3%), where the percentages are of those energies' mean size. Large adsorbates in the wide cell also shift the top atoms sideways, by up to 0.5 Å, which those tests don't cover. ", "method": "Plane-wave PAW DFT. rev-vdW-DF2 made the structures and vibrations, from starts that learned potentials proposed, and r²SCAN+rVV10, optB88-vdW and RPBE are single points on those structures. optB88-vdW is close kin to rev-vdW-DF2, so their agreement shows little, and RPBE has no dispersion, so it binds large fragments too weakly. A star marks what is adsorbed. Each fragment is alone in its cell on a clean face, where a film that grows is crowded and rough. Energies are electronic, with no zero-point energy unless they say so. The slab is Ni40Si40, with its lowest 32 atoms held, in a cell of 1.16 nm² by 22.5 Å, with a dipole correction. Its k-mesh is 2×2 shifted for structures and 3×3 shifted for energies, which are extrapolated from a Gaussian smearing of 0.2 eV. Each energy had a search for lower electronic states. rev-vdW-DF2's also tested for a magnet, and the other methods have spin only where it found one. Free molecules and solids were relaxed in rev-vdW-DF2 too, in cells and meshes of their own, and each method has one cutoff for them and the slab. Atoms count as bonded within 1.22 times the sum of their covalent radii plus 0.1 Å, and hollows of different stacking aren't told apart. Wavenumbers are with the slab held still, so by the reduced mass the stretch of a bond to one of its atoms is too low, by up to about half where that atom is much the lighter.", "search": "The learned potential PET-MAD relaxed 112 starts, which were made by docking it at random sites. It then tried 96 changes to the lowest. Another learned potential relaxed 144 more starts. DFT relaxed 5 of the proposed structures.", "known_errors": ["Against 9 binding energies of H, O and small molecules on Ru, Rh and Ir, derived from measurements, the mean absolute error was 0.33 eV (29% of the mean size) in rev-vdW-DF2, 0.49 (43%) in r²SCAN+rVV10, 0.33 (29%) in optB88-vdW and 0.29 (25%) in RPBE. In rev-vdW-DF2, all of them were too strong. RPBE's error is mostly that of NH₃ and two alkanes, which it binds too weakly or not at all. In rev-vdW-DF2, 7 differences between them of over 0.2 eV (0.61 on average) were 25% off, and 100% had the right sign. So rev-vdW-DF2 missed our pass mark (0.2 eV and 25%, with differences under 50% off and 85% right in sign). Trends between faces are barely tested. No measured case had a halogen, a precursor or a large ligand, or was on Mo or a compound.", "A random 75 early fragments were searched again, about three times as hard and from another seed. In rev-vdW-DF2 that found a state over 0.1 eV lower (3% of a mean formation energy) in 6 of them, by at most 0.8 eV. The larger ones among them had had about 50 to 65 starts on PET-MAD, where later ones have 112."], "first_starts_that_became_something_else_on_PET-MAD": {"CH3CHCH2* + N(CH3)2*": 9, "CH3N(CH3)CH2CHCH2* + H*": 1, "CH3CHCHN(CH3)CH3* + H*": 1}, "formation_energy_eV": {"reaction": "5 CH4(g) + NH3(g) → CH3CHCH2N(CH3)CH3* + 5.5 H2(g)", "rev-vdW-DF2": 2.37, "r²SCAN+rVV10": 2.54, "optB88-vdW": 2.33, "RPBE": 4.78, "range": "2.45 eV, 82% of their mean size (0.21 eV without RPBE)", "signs": "agree"}, "in_rev-vdW-DF2": {"bonded": "C to 1 Si; N to 1 Si", "bonds_to_the_slab_Å": {"C5–Si(s)": [1.94], "N10–Si(s)": [2.05]}, "own_bonds_Å": {"C1–C5": 1.54, "C5–C7": 1.53, "C7–N10": 1.5, "N10–C11": 1.5, "N10–C15": 1.49}, "bader_charge_e": -0.69, "bader_charges_e": {"C1": 0.01, "C5": -0.58, "C7": 0.27, "N10": -1.11, "C11": 0.26, "C15": 0.26}, "work_function_eV": {"clean": 5.01, "with_it": 3.77}, "largest_move_of_a_slab_atom_Å": 0.17, "poses_and_their_eV_above_it_on_the_structures_mesh": [["C to 1 Si; N to 1 Si", 0.0], ["C to 1 Si; N to 1 Si", 0.05], ["C to 1 Si; N to 1 Ni", 0.2]], "structure_Å": "C1 0.00 0.00 2.85; H2 -1.01 -0.43 2.79; H3 -0.08 1.06 2.55; H4 0.33 -0.03 3.90; C5 0.98 -0.77 1.95; H6 1.98 -0.32 2.06; C7 1.00 -2.23 2.39; H8 0.91 -2.29 3.49; H9 0.14 -2.78 1.96; N10 2.23 -3.01 2.03; C11 3.43 -2.41 2.68; H12 3.68 -1.44 2.22; H13 3.22 -2.27 3.76; H14 4.29 -3.08 2.54; C15 2.08 -4.39 2.59; H16 2.08 -4.33 3.69; H17 2.92 -5.01 2.25; H18 1.14 -4.83 2.24; Si(s) 0.44 -0.50 0.11; Si(s) 2.64 -3.03 0.02"}, "run_times": ["a search for a fragment's poses with the learned potential PET-MAD (98 atoms): 712 s on 16 vCPUs (AMD EPYC).", "relaxations with a learned potential, and not DFT (98 atoms): 29 s on one shared H100.", "rev-vdW-DF2 relaxation of a slab, 6 runs (80 to 98 atoms): 40 to 433 s each on 16 vCPUs (AMD EPYC, Intel Xeon).", "rev-vdW-DF2 single point on a slab, with a search for lower electronic states, 3 runs (80 to 98 atoms): 25 to 346 s each on 16 vCPUs (AMD EPYC, Intel Xeon).", "r²SCAN+rVV10 single point on a slab, with a search for lower electronic states, 2 runs (80 to 98 atoms): 159 to 243 s each on 16 vCPUs (AMD EPYC, Intel Xeon).", "optB88-vdW single point on a slab, with a search for lower electronic states, 2 runs (80 to 98 atoms): 48 to 164 s each on 16 vCPUs (Intel Xeon).", "RPBE single point on a slab, with a search for lower electronic states, 2 runs (80 to 98 atoms): 28 to 47 s each on 16 vCPUs (AMD EPYC).", "rev-vdW-DF2 force constants of an adsorbate by finite differences in the DFT code, 3 runs (98 atoms): 528 to 1,493 s each on 16 vCPUs (AMD EPYC)."]}